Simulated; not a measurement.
{"step": "Si–H + H in a bond of the channel → bare Si + H₂, in a cell of charge +1", "site": "a dangling bond on Si, backed by one Ge, one O and one Si", "place": "0.7 Å into the Si₀.₅Ge₀.₅ from interface 1, the upper (001) face of Si₀.₅Ge₀.₅ under SiO₂", "stack": "HfO₂/SiO₂ on Si₀.₅Ge₀.₅(001)", "series": ["H that takes the H off one passivated site (at H102, a dangling bond on Si, backed by one Ge, one O and one Si) in a stack of HfO₂/SiO₂ on Si₀.₅Ge₀.₅(001), by that H", "the step X–H + H in a bond of the channel → bare X + H₂, in a cell of charge +1 (X is the site's own atom), at the dangling bonds in a stack of HfO₂/SiO₂ on Si₀.₅Ge₀.₅(001)", "X–H + H in a bond of the channel → bare X + H₂, in a cell of charge +1 (X is the site's own atom), at the dangling bond that H102 leaves in a stack of HfO₂/SiO₂ on Si(001), and in stacks of the same bonding, by the channel's share of Ge"], "model": "The clean cell has 289 atoms and is 10.9 × 10.9 Å in the plane. It repeats 16 Å of Si₀.₅Ge₀.₅, 6 Å of amorphous SiO₂, 10 Å of amorphous HfO₂ and 6 Å of amorphous SiO₂, with no vacuum. The cell is a periodic stack of 16 Å of Si₀.₅Ge₀.₅(001), at Si's r²SCAN lattice in the plane, and 10 Å of amorphous HfO₂, of about 9.5 g/cm³, with 6 Å of amorphous SiO₂ between them on each side. The alloy is ordered, and its outermost plane on each face is all Si. The channel's two faces have 24 Si–O and 4 Si–H bonds, and 2 Si–Si between their own atoms. The film has just enough oxygen to close every shell. The learned potentials NEP89 and PET-MAD melted the film and cooled it over about 160 ps, with restraints that kept the faces' chosen bonds, the layers and a small dipole, and kept it from crystallising. It was chosen from several such quenches for a clean gap and a weak field in the channel, in r²SCAN, as HfO₂/SiO₂ on Si(001), whose elements were then changed. r²SCAN made and undid 12 defects in it, to let it settle, and relaxed its atoms and its period. A real interface has many local structures, and this is only one model.", "method": "Plane-wave PAW DFT in our DFT code, with waves that fade out about a cutoff of 510 eV and end at 561, the one k-point (¼, ¼, ¼) and 0.01 eV of Gaussian smearing. A model of springs sketched routes for this step, with its possible partners and the sides from which they meet. A learned potential followed those, and proposed 3 routes. The meta-GGA r²SCAN took a single point at each one's top, and relaxed the ends of each, with all atoms free in a fixed lattice. It ran a climbing-image nudged elastic band of five inner images on 2 of them, and the one with about the lowest top is given, with a preference for the named bonds and for low ends. The screened hybrid HSE06 then relaxed that route's ends and band again. The values in the double range-separated hybrid HISS are single points on HSE06's structures. A charge's periodic images are removed by this study's own solution of Komsa and Pasquarello's model for layered dielectrics. A band edge is the bulk's in the same functional, lined up by the potential in its layer. Every functional's start, top and end were solved with a search for lower electronic states. This is one step at one site of one model, and another mechanism can be lower. The energies have no vibrations, tunnelling or temperature.", "known_errors": "Against 10 measured activation energies of H₂'s reaction with dangling bonds and of the H's loss, with zero-point terms, HSE06 was 0.35 eV off on average (16% of their size). That missed our marks, but beat predicting no change between like cases. The others' mean misses were: HISS 0.36 eV (17%), r²SCAN 0.39 eV (18%). At the Si and Ge of a channel, its barriers counted from H₂ in the gas were on average 0.33 eV too low (21%), and its energies to free an H atom 0.48 eV too high (18%). Some of the measured barriers count from H₂ dissolved in the oxide, which could move that first error by 0.1 eV (6%) either way. Those are all in Si, SiGe, SiC or SiO₂, and no other material's, passivant's or step's energy was checked. This stack's HSE06 barrier for holes from amorphous HfO₂ into amorphous SiO₂, as a mean over its interfaces, is 0.54 eV (53%) under the median of 2 laboratories' measurements. This stack's HSE06 barrier for electrons from Si₀.₅Ge₀.₅ into amorphous SiO₂, as a mean over its interfaces, is 0.75 eV (24%) under one laboratory's measurement. In 162 cases drawn at random, a wider search from another seed found a top over 0.1 eV lower in r²SCAN for 11, by up to 1.05 eV (65% of its barrier). In 124 cases, VASP's r²SCAN barrier on the same structures differed by 0.01 eV on average (0.9%). A site alone was relaxed once from the clean stack's structure, with no search for lower forms. ", "conventions": "The reaction energy is the end's less the start's. Each is this route's own local minimum, with the reactants or the products side by side, and their lowest form can lie well under it. Atoms keep their numbers in the clean stack, but for added ones and the site's own H, which follow those, and z runs across the layers. Each near atom is given in one periodic image, so a bond may cross the cell's edge. An IAO charge is an atom's charge in our DFT code's intrinsic atomic orbitals. This thin cell's gap is wider than the bulk's, so it can hold a carrier on atoms that it would leave in a thick layer.", "bonds_in_HSE06": {"broken": ["Ge81–H291", "Si91–H290", "Si91–H291"], "formed": ["Ge81–Si91", "H290–H291"]}, "barrier_eV": {"HSE06": 0.82, "HISS": 0.96, "r²SCAN": 0.79}, "reverse_barrier_eV": {"HSE06": 0.73, "HISS": 0.78, "r²SCAN": 0.72}, "reaction_energy_eV": {"HSE06": 0.09, "HISS": 0.18, "r²SCAN": 0.06}, "eV over the neutral dangling bond alone, H₂ in the gas and a hole at the valence edge of Si₀.₅Ge₀.₅": {"start": {"HSE06": 0.03, "HISS": -0.16, "r²SCAN": 0.24}, "top": {"HSE06": 0.85, "HISS": 0.8, "r²SCAN": 1.03}, "end": {"HSE06": 0.12, "HISS": 0.02, "r²SCAN": 0.3}}, "agreement_of_the_functionals": {"spread_of_the_barrier": "0.17 eV, or 21% of HSE06's barrier", "all_give_the_reaction_energy_one_sign": true}, "paths": {"HSE06": {"distance_along_it_angstrom": [0.0, 0.6, 1.2, 1.96, 2.83, 3.34, 4.18], "uncorrected_energy_eV": [0.0, 0.15, 0.81, 0.2, 0.12, 0.12, 0.09], "lengths_angstrom": {"Si76–H291": [3.0, 3.13, 3.39, 3.84, 3.8, 3.71, 3.86], "Ge81–Si91": [3.01, 2.72, 2.44, 2.32, 2.31, 2.31, 2.31], "Ge81–H291": [1.66, 1.67, 2.05, 2.77, 3.05, 3.12, 3.16], "Si91–H290": [1.47, 1.47, 1.59, 2.04, 2.57, 2.84, 3.24], "Si91–H291": [1.56, 1.62, 1.59, 1.94, 2.4, 2.54, 2.94], "H290–H291": [2.07, 1.8, 1.14, 0.78, 0.75, 0.75, 0.75]}}, "r²SCAN": {"distance_along_it_angstrom": [0.0, 0.57, 1.3, 2.01, 2.66, 3.35, 4.1], "uncorrected_energy_eV": [0.0, 0.09, 0.78, 0.24, 0.15, 0.09, 0.07], "lengths_angstrom": {"Si76–H291": [3.01, 3.14, 3.41, 3.81, 3.87, 3.85, 3.96], "Ge81–Si91": [3.03, 2.78, 2.43, 2.31, 2.31, 2.3, 2.3], "Ge81–H291": [1.66, 1.68, 2.08, 2.74, 3.01, 3.14, 3.29], "Si91–H290": [1.47, 1.47, 1.59, 2.05, 2.47, 2.92, 3.29], "Si91–H291": [1.56, 1.61, 1.59, 1.94, 2.29, 2.69, 3.13], "H290–H291": [2.08, 1.92, 1.14, 0.77, 0.75, 0.75, 0.74]}}}, "hydrogen's_vibrations_in_r²SCAN": {"moving_atoms_with_all_others_held": ["H290", "H291"], "harmonic_modes_per_cm": {"start": [416, 628, 775, 958, 2065, 2241], "top": ["1074i", 490, 622, 918, 1743, 1810], "end": [127, 196, 256, 291, 418, 4384]}, "zero_point_energy_to_add_eV": {"barrier": {"H": -0.093, "D": -0.066}, "reverse_barrier": {"H": -0.005, "D": -0.004}, "reaction_energy": {"H": -0.088, "D": -0.062}}}, "rates": {"about": "Estimates as (kT/h) exp(−barrier/kT), with any zero-point term above, and with no entropy or tunnelling. They are for atoms that already lie as at that end, so the supply of a reactant isn't in them. A barrier under 0.15 eV has none, nor has a path with no top between its ends, or an end that is held or that lies over a dip. The isotope ratio is from the harmonic partition functions of the modes above. An error of 0.1 eV is a factor of 18 at 125 °C, and of 6 at 400 °C.", "forward at 125 °C": {"log10_per_second": {"HSE06": 3.7, "HISS": 1.9, "r²SCAN": 4.1}, "spread_in_decades": 2.2, "rate_over_that_with_D_for_every_moving_H": 2.4}, "forward at 400 °C": {"log10_per_second": {"HSE06": 7.7, "HISS": 6.7, "r²SCAN": 7.9}, "spread_in_decades": 1.2, "rate_over_that_with_D_for_every_moving_H": 1.8}, "reverse at 125 °C": {"log10_per_second": {"HSE06": 3.7, "HISS": 3.1, "r²SCAN": 3.9}, "spread_in_decades": 0.8, "rate_over_that_with_D_for_every_moving_H": 2.3}, "reverse at 400 °C": {"log10_per_second": {"HSE06": 7.7, "HISS": 7.3, "r²SCAN": 7.8}, "spread_in_decades": 0.5, "rate_over_that_with_D_for_every_moving_H": 2.1}}, "electrons_in_HSE06": {"gap of Si₀.₅Ge₀.₅, eV": 0.74, "start": {"iao_charges": {"H290": -0.08, "H291": -0.11, "Si91": 0.89, "Si76": 0.07, "Ge81": 0.05}, "localised orbitals over the valence edge of Si₀.₅Ge₀.₅": [{"eV": 0.87, "spin": "both", "filling": 0.0, "largest_shares": {"Ge81": 0.11, "Si91": 0.05, "H291": 0.05, "Si66": 0.03}}]}, "top": {"iao_charges": {"H290": 0.0, "H291": 0.13, "Si91": 0.78, "Si76": 0.08, "Ge81": -0.2}}, "end": {"iao_charges": {"H290": 0.03, "H291": -0.02, "Si91": 0.85, "Si76": 0.09, "Ge81": -0.22}, "localised orbitals over the valence edge of Si₀.₅Ge₀.₅": [{"eV": 0.5, "spin": "both", "filling": 0.0, "largest_shares": {"Si91": 0.36, "Si88": 0.06}}]}}, "ends_in_HSE06": {"start": [{"atom": "H290", "bonds_angstrom": {"Si91": 1.47}}, {"atom": "H291", "bonds_angstrom": {"Si91": 1.56, "Ge81": 1.662}, "bond_angles_degrees": [138.1]}, {"atom": "Si91", "bonds_angstrom": {"H290": 1.47, "H291": 1.56, "O97": 1.621, "Si88": 2.299}, "bond_angles_degrees": [86.0, 106.8, 114.2, 114.8, 115.1, 116.5]}, {"atom": "Si76", "bonds_angstrom": {"Ge81": 2.349, "Si66": 2.358, "Ge67": 2.378, "Ge84": 2.406}, "bond_angles_degrees": [95.8, 107.5, 110.4, 111.0, 113.0, 117.5]}, {"atom": "Ge81", "bonds_angstrom": {"H291": 1.662, "Si76": 2.349, "Si90": 2.36, "Ge73": 2.386}, "bond_angles_degrees": [89.3, 95.1, 105.3, 113.2, 121.5, 125.2]}], "end": [{"atom": "H290", "bonds_angstrom": {"H291": 0.746}}, {"atom": "H291", "bonds_angstrom": {"H290": 0.746}}, {"atom": "Si91", "bonds_angstrom": {"O97": 1.609, "Si88": 2.294, "Ge81": 2.307}, "bond_angles_degrees": [114.4, 115.1, 123.4]}, {"atom": "Si76", "bonds_angstrom": {"Ge81": 2.356, "Si66": 2.367, "Ge67": 2.375, "Ge84": 2.408}, "bond_angles_degrees": [103.0, 108.0, 108.1, 108.2, 112.4, 116.4]}, {"atom": "Ge81", "bonds_angstrom": {"Si91": 2.307, "Si90": 2.344, "Si76": 2.356, "Ge73": 2.451}, "bond_angles_degrees": [88.6, 100.8, 112.7, 113.7, 117.2, 119.2]}]}, "near_atoms_in_HSE06_angstrom": {"start": {"H291": [-0.11, -0.24, -0.72], "H290": [-0.71, 0.93, 0.88], "Si91": [-1.48, 0.29, -0.2], "Ge81": [0.46, -1.21, -1.94], "O97": [-2.36, -1.01, 0.21], "O101": [1.69, -1.74, 0.97], "O272": [-0.26, -1.08, 2.65], "Si90": [1.39, -2.66, -0.33], "Si119": [1.25, -1.7, 2.54], "Si76": [1.74, 0.48, -2.96], "O129": [-2.2, 0.82, 2.63], "Si88": [-2.56, 1.76, -1.61], "Ge84": [2.91, 1.79, -1.32], "O98": [0.25, -3.7, 0.17], "Si217": [-1.71, -0.59, 3.29], "O103": [1.18, 3.59, 1.3], "O106": [3.81, 0.32, 1.36], "Ge73": [-1.26, -2.47, -3.02], "O236": [2.49, -0.9, 3.21], "Si92": [1.95, 3.69, -0.17], "Si94": [-3.52, -2.13, -0.21], "O205": [-0.96, 3.13, 2.82], "Si175": [-2.41, 2.42, 2.82], "O107": [-3.24, 2.97, 1.52], "Ge67": [0.28, 1.77, -4.32], "Si275": [-0.02, 4.27, 2.18], "Si96": [-3.95, 2.75, 0.06], "Si80": [-3.93, 0.37, -2.92], "Si66": [3.03, -0.98, -4.3], "Ge65": [0.23, -3.7, -4.46]}, "top, those over 0.1 Å from the start": {"H291": [0.0, 0.0, 0.0], "H290": [-0.62, 0.73, 0.62], "Si91": [-1.5, 0.08, -0.53], "Ge81": [0.29, -1.04, -1.74], "O129": [-2.1, 0.82, 2.55]}, "end, those over 0.1 Å from the start": {"H291": [0.83, 0.76, 0.86], "H290": [0.6, 1.28, 1.34], "Si91": [-1.52, -0.04, -0.71], "Ge81": [0.32, -1.03, -1.69], "O97": [-2.49, -1.04, 0.09], "O101": [1.79, -1.82, 1.02], "Si76": [1.67, 0.47, -2.9], "O129": [-2.05, 0.81, 2.48], "Si94": [-3.64, -2.22, -0.25]}}, "other_routes_in_r²SCAN": ["Its top lies 0.08 eV over the given one's."], "run_times": ["r²SCAN relaxation in our DFT code (289 atoms): 192 s on 16 vCPUs (AMD EPYC).", "r²SCAN single point with a search for lower states in our DFT code, 5 runs (288 to 290 atoms): 279 to 1,124 s each on 32 vCPUs (AMD EPYC, Intel Xeon).", "sketches of the reaction's routes from a model of springs: 4 s on 2 vCPUs (AMD EPYC).", "searches for saddles and their ends with a learned potential, and not DFT (290 atoms): 40 s on one shared H100.", "r²SCAN single point in our DFT code, 3 runs (290 atoms): 87 to 209 s each on 16 vCPUs (AMD EPYC, Intel Xeon).", "r²SCAN relaxation of a reaction's end in our DFT code, 6 runs (290 atoms): 283 to 695 s each on 16 vCPUs (AMD EPYC, Intel Xeon).", "r²SCAN elastic band in our DFT code, 2 runs (290 atoms): 953 to 1,155 s each on 32 vCPUs (AMD EPYC).", "r²SCAN relaxation of a reaction's end in our DFT code (288 atoms): 385 s on 32 vCPUs (Intel Xeon).", "HSE06 relaxation in our DFT code (289 atoms): 46 s on one H200.", "HSE06 single point with a search for lower states in our DFT code (289 atoms): 80 s on one H200.", "HSE06 relaxation of a reaction's end in our DFT code, 3 runs (288 to 290 atoms): 681 to 1,585 s each on 32 vCPUs (AMD EPYC, Intel Xeon).", "HSE06 elastic band in our DFT code (290 atoms): 199 s on one H100.", "HSE06 single point with a search for lower states in our DFT code, 3 runs (290 atoms): 84 to 86 s each on one H100.", "HSE06 single point with a search for lower states in our DFT code (288 atoms): 1,108 s on 60 vCPUs (AMD EPYC).", "HISS single point with a search for lower states in our DFT code, 3 runs (290 atoms): 103 to 132 s each on one H100.", "HISS single point with a search for lower states in our DFT code (289 atoms): 98 s on one H200.", "HISS single point with a search for lower states in our DFT code (288 atoms): 4,106 s on 60 vCPUs (Intel Xeon).", "r²SCAN displacements of hydrogen in our DFT code, 3 runs (290 atoms): 969 to 1,864 s each on 16 vCPUs (Intel Xeon)."]}